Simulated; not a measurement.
{"formula": "YMgAuGa", "space_group": "F-43m", "property": "Bader charges", "method": {"name": "r²SCAN, with Bader's analysis of the density", "program": "our DFT code", "known_error": "In our tests on over 100 crystals, our DFT code's and VASP's mean charges of an element differed by 0.01 e in the median, and by about 0.3 e at most, in perchlorates, where our DFT code's match a calculation with all the electrons."}, "notes": ["A Bader charge is not an oxidation state: in a salt it's usually smaller, and in an alloy it also counts how the atoms share the space.", "Our own script averages the atoms' charges, and gives any maximum of the density on a bond between two like atoms of a non-metal or metalloid to those atoms.", "Electrons between the atoms, as in an electride, count as an atom's unless the density has a maximum there.", "The values leave out spin–orbit coupling."], "values": {"mean_charges_e": {"Y": 1.62, "Mg": 1.56, "Au": -1.94, "Ga": -1.24}, "mean_basin_volumes_Å3": {"Y": 15.3, "Mg": 6.5, "Au": 32.3, "Ga": 27.2}}, "structure": {"cell": {"a": 6.879}, "sites": [["Y", "4a", 0, 0, 0], ["Mg", "4b", 0.5, 0.5, 0.5], ["Au", "4c", 0.25, 0.25, 0.25], ["Ga", "4d", 0.75, 0.75, 0.75]], "relaxed_in": "r²SCAN", "starting_structure": "a calculated one from the Alexandria database"}, "ground_state": {"method": "r²SCAN", "program": "our DFT code", "energy_above_hull_meV_per_atom": 71, "magnetic_order": "none"}, "run_times": {"this_property": ["Our DFT code, r²SCAN single point with Bader charges (4 atoms, 14×14×14 k-mesh): 21 s on 4 vCPUs (Intel Xeon)."]}}